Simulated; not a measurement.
{"defect": "interstitial Li", "place": "2.3 Å into the amorphous SiO₂ from interface 3, the second interface of SiO₂ with HfO₂", "stack": "HfO₂/SiO₂ on Si(001) (model 2)", "series": ["an interstitial at one place by the interface (at atom O236) in a stack of HfO₂/SiO₂ on Si(001) (model 2), by its element"], "model": "The clean cell has 289 atoms and is 10.9 × 10.9 Å in the plane. It repeats 16 Å of Si, 6 Å of amorphous SiO₂, 11 Å of amorphous HfO₂ and 6 Å of amorphous SiO₂, with no vacuum. The cell is a periodic stack of 16 Å of Si(001), at its own r²SCAN lattice in the plane, and 11 Å of amorphous HfO₂, of about 9.3 g/cm³, with 6 Å of amorphous SiO₂ between them on each side. The channel's two faces have 24 Si–O and 4 Si–H bonds, and 2 Si–Si between their own atoms. The film has just enough oxygen to close every shell. The learned potentials NEP89 and PET-MAD melted the film and cooled it over about 160 ps, with restraints that kept the faces' chosen bonds, the layers and a small dipole, and kept it from crystallising. It was chosen from several such quenches for a clean gap and a weak field in the channel, in r²SCAN. r²SCAN made and undid 48 defects in it, to let it settle, and relaxed its atoms and its period. A real interface has many local structures, and this is only one model. The disorder of so small a cell leaves a built-in field of about 0.6 V/nm in the film, in HSE06, which shifts its levels with depth.", "method": "Plane-wave PAW DFT in our DFT code, with waves that fade out about a cutoff of 510 eV and end at 561, the one k-point (¼, ¼, ¼) and 0.01 eV of Gaussian smearing. The meta-GGA r²SCAN and the screened hybrid HSE06 each relaxed all the atoms, at a fixed lattice. The learned potential PET-MAD, which knows no charge, relaxed 74 starts near this site and proposed 29 forms. Rough neutral single points, and then the relaxed states' orbitals, suggested which charges could be stable with the Fermi level between about -1.6 and 2.7 eV on HSE06's scale below. No charge past ±4 was tried, nor past ±2 in a cell that differs from the clean one only by an O atom or an added H. r²SCAN relaxed the likeliest forms, and some that were built by rule, with the charge +1 or 0. In each charge that it held, it also relaxed any new form among the lowest two that another learned potential found from those forms and 32 or more distortions. That search had two rounds, whose starts and forms are counted together, repeats included. The second had more and other distortions, and handed up to twice as many forms to r²SCAN. HSE06 relaxed the lowest of them and further starts, with the charge +1. Each charge's lowest state was then solved again, in every functional, with a free spin and a search for lower electronic states. A charge counts only if it stays at the defect. Its periodic images are removed by this study's own solution of Komsa and Pasquarello's model, with a Gaussian charge and a fitted dipole between layers of calculated permittivity, lined up at the far atoms. As a check, HSE06 relaxed each state again in a cell of twice the area, without that search. A layer's band edges are calculated apart, in the same functional on a k-mesh, and lined up by the potential at its inner atoms. They are the bulk material's, and lack a thin layer's confinement, though a monolayer's are those of the lone sheet. A crystal's have r²SCAN's shift from spin–orbit coupling, which nothing else has, and a glass's lie in the tails of its bands. No energy has vibrations or temperature.", "known_errors": "Against 10 measured levels of dangling bonds at Si and SiC under SiO₂, HSE06 was 0.58 eV off on average (28% of the gap). That failed our check, as it did no better between like cases than predicting no change. On Si its +1/0 levels were on average 0.31 eV too low (28%), and its 0/−1 levels 0.13 eV too high (12%). On SiC those of a C adatom over a second-layer C, which may not be the measured centre, were 2.01 eV too high (62%). Against 46 measured levels of main-group defects in bulk crystals, placed in the middle of such stacks' channels, HSE06 gave a value for 43, and was 0.13 eV off on average (7% of the gap). That missed our marks, but beat predicting no change between like cases. Against 24 measured levels of transition metals placed likewise, HSE06 was 0.18 eV off on average (13% of the gap). That passed our check. Against 9 measured levels in insulators, which are less surely assigned, HSE06 gave a value for 7, and was 0.54 eV off on average (8% of the insulator's calculated gap), mostly too low. That missed our marks, but beat predicting no change between like cases. Against 36 measured valence offsets at insulators, HSE06 was 0.73 eV off on average (36% of their size), mostly too low. That missed our marks, but beat predicting no change between like cases. HSE06's isotropic hyperfine couplings were a median of 22% from 9 measured ones. That missed our marks, but beat predicting no change between like cases. This stack's HSE06 barrier for holes from Si into amorphous SiO₂, as a mean over its interfaces, is 0.63 eV (14%) under the median of 4 laboratories' measurements. This stack's HSE06 barrier for holes from amorphous HfO₂ into amorphous SiO₂, as a mean over its interfaces, is 0.32 eV (32%) under the median of 2 laboratories' measurements. This stack's HSE06 barrier for electrons from the valence edge of Si into amorphous SiO₂, as a mean over its interfaces, is 0.60 eV (14%) under the median of 2 laboratories' measurements. A 4×4 k-mesh moved r²SCAN's formation energies of seven defects by up to 0.03 eV (about 1%) in a stack on Si that is 12 Å wide, and a Si vacancy's by 0.18 eV (about 5%) in one of 11 Å. The search for forms had one round unless the method says two, and it can miss a lower one, above all in a glass. After one round, a harder search put some charge over 0.1 eV lower in r²SCAN in 18 of 70 random defects, by 0.55 eV on average (19% of those formation energies) and up to 1.3. After two, a third round did so in 8 of 50 others, by 0.47 eV on average (23% of those formation energies) and up to 1.0. A state with fewer than two unpaired electrons had our DFT code's light search for lower electronic states, and its standard one lowered none of 180 such states. In 139 defects, VASP's r²SCAN levels on the same structures differed by 0.02 eV on average (0.8% of the first layer's HSE06 gap).", "notes": ["Other charges were tried only in r²SCAN, which gave none that HSE06 took up. This cell can't show a shallow level.", "The defect may have further levels in its own layer's wider gap, since a charge whose orbital lies in the bands of Si can't be kept on it here."], "conventions": "Edges, levels and orbitals count from each functional's own valence edge of Si, where that layer comes nearest to the defect. A formation energy has the Fermi level there, and exchanges atoms with bcc Li. A solid element has its r²SCAN structure, a dense k-mesh, and no spin unless it's Cr, Mn, Fe, Co or Ni. A hybrid's energy for a metal is a doubtful zero, as the program often warned there of an unstable state, and its search lowered Co and Ni by 0.1 to 0.3 eV an atom. Atoms keep their numbers in the clean stack. The near atoms' places count from the defect's centre, with z across the layers. Each is at its periodic image nearest that, so a bond may cross the cell's edge. An IAO charge is an atom's charge in our DFT code's intrinsic atomic orbitals.", "band_edges_eV": {"HSE06": {"Si": {"valence": 0.0, "conduction": 1.13}, "amorphous HfO₂": {"valence": -2.75, "conduction": 2.81}, "amorphous SiO₂": {"valence": -3.63, "conduction": 3.84}}, "HISS": {"Si": {"valence": 0.0, "conduction": 1.41}, "amorphous HfO₂": {"valence": -3.12, "conduction": 3.23}, "amorphous SiO₂": {"valence": -4.14, "conduction": 4.41}}, "TASK": {"Si": {"valence": 0.0, "conduction": 1.0}, "amorphous HfO₂": {"valence": -2.51, "conduction": 2.81}, "amorphous SiO₂": {"valence": -3.4, "conduction": 5.1}}, "r²SCAN": {"Si": {"valence": 0.0, "conduction": 0.76}, "amorphous HfO₂": {"valence": -2.27, "conduction": 2.17}, "amorphous SiO₂": {"valence": -3.05, "conduction": 3.31}}, "G₀W₀ from HSE06, in the bulk crystal, on HSE06's scale, with no like correction to the defect's levels": {"known_error": "G₀W₀'s edges aren't shown to be better than the hybrids'. It has no vertex terms or vibrations, its gap of Si is 1.41 eV, or 26% over the 1.12 measured at room temperature, and a start from r²SCAN made seven crystals' gaps 6 to 15% narrower.", "Si": {"valence": -0.55, "conduction": 0.86}}}, "lowest held charges as the Fermi level rises through the gap of Si": {"HSE06": ["+1"], "HISS": ["+1"], "TASK": ["+1"], "r²SCAN": ["+1"]}, "charge_states": [{"charge": "+1", "formation_energy_eV": {"HSE06": -2.18, "HISS": -2.45, "r²SCAN": -1.99}, "in_HSE06": {"net_spin_moment_mu_B": 0, "atoms": [{"atom": "Li290", "bonds_angstrom": {"O256": 1.897, "O236": 1.904}, "bond_angles_degrees": [85.7], "iao_charge": 0.86}], "new_bonds_angstrom": {"O236–Li290": 1.9, "O256–Li290": 1.9}, "largest_move_of_a_host_atom_angstrom": {"within 5 Å": 0.58, "beyond": 0.43}, "included_correction_for_periodic_images_eV": -0.01, "near_atoms_angstrom": {"Li290": [0.0, 0.0, 0.0], "O256": [1.18, 1.21, -0.86], "O236": [-0.45, -0.59, -1.75], "O260": [0.05, 2.04, 1.32], "Si287": [1.03, 2.49, 0.1], "Si130": [-1.18, -2.03, -1.73], "O167": [-2.27, -1.82, -0.49], "Hf198": [0.81, 0.73, -2.81], "O189": [-0.2, -3.25, -1.32], "O157": [2.47, -2.68, 0.71], "O204": [0.22, 3.67, -0.61], "O115": [1.68, -1.52, 2.99], "O254": [2.49, 2.9, 0.62], "O163": [-0.46, 2.53, -2.92], "Si276": [-0.73, 2.93, 2.45], "O272": [-3.85, 0.43, -0.69], "Si286": [-3.77, -1.26, -0.65]}}, "change of HSE06's formation energy in a cell of twice the area, eV": 0.04}], "charges_tried_and_not_held": {"r²SCAN": {"0": "an electron lay in the stack's own empty states, wholly or in part"}}, "agreement_of_the_functionals": {"formation_energies_of_one_sign": "1 of 1"}, "run_times": ["r²SCAN relaxation in our DFT code (289 atoms): 183 s on 16 vCPUs (AMD EPYC).", "search of the defect's forms with the learned potential PET-MAD, 2 runs (290 atoms): 360 to 427 s each on 16 vCPUs (Intel Xeon).", "r²SCAN single point with a search for lower states in our DFT code (289 atoms): 187 s on 32 vCPUs (AMD EPYC).", "r²SCAN rough single points on the proposed forms in our DFT code, 8 runs (290 atoms): 156 to 432 s each on 16 vCPUs (AMD EPYC 9755, Intel Xeon 6975P-C).", "r²SCAN relaxation in our DFT code, 9 runs (290 atoms): 17 to 36 s each on one H100.", "relaxations with a learned potential, and not DFT, 2 runs (290 atoms): 13 to 20 s each on one shared H100.", "r²SCAN single point with a search for lower states in our DFT code (290 atoms): 20 s on one H100.", "HSE06 relaxation in our DFT code (289 atoms): 627 s on 32 vCPUs (AMD EPYC).", "HSE06 single point with a search for lower states in our DFT code (289 atoms): 73 s on one H200.", "HSE06 relaxation in our DFT code, 2 runs (290 to 579 atoms): 39 to 94 s each on one H100.", "HSE06 single point with a search for lower states in our DFT code (290 atoms): 77 s on one H100.", "HISS single point with a search for lower states in our DFT code (290 atoms): 96 s on one H100.", "HISS single point with a search for lower states in our DFT code (289 atoms): 122 s on one H200.", "TASK single point with a search for lower states in our DFT code (290 atoms): 28 s on one H100.", "TASK single point with a search for lower states in our DFT code (289 atoms): 224 s on 32 vCPUs (AMD EPYC).", "HSE06 relaxation in our DFT code (578 atoms): 91 s on one H200."]}